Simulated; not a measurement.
{"fragment": "CHCHCHCHC", "formula": "C5H4", "face": "Ru(0001)", "about": "Part of a network of reactions for the thermal atomic layer deposition of Ru on itself. The slab was cut from the crystal at rev-vdW-DF2's lattice (a = 2.711, c = 4.276 Å), and is 6.4 Å thick, with its lowest 50% of atoms held. In rev-vdW-DF2's tests of this slab with Cl, CO and an adatom, a finer k-mesh than the energies' moved an energy of adsorption by up to 0.01 eV (0.5%), a wider cell (where the site was the same) by 0.01 eV (0.6%), and more held layers by 0.07 eV (3.3%), where the percentages are of those energies' mean size.", "method": "Plane-wave PAW DFT. rev-vdW-DF2 made the structures and vibrations, from starts that learned potentials proposed, and r²SCAN+rVV10, optB88-vdW and RPBE are single points on those structures. optB88-vdW is close kin to rev-vdW-DF2, so their agreement shows little, and RPBE has no dispersion, so it binds large fragments too weakly. A star marks what is adsorbed. Each fragment is alone in its cell on a clean face, where a film that grows is crowded and rough. Energies are electronic, with no zero-point energy unless they say so. The slab is Ru64, with its lowest 32 atoms held, in a cell of 1.02 nm² by 22.5 Å, with a dipole correction. Its k-mesh is 2×2 shifted for structures and 3×3 shifted for energies, which are extrapolated from a Gaussian smearing of 0.2 eV. Each energy had a search for lower electronic states. rev-vdW-DF2's also tested for a magnet, and the other methods have spin only where it found one. Free molecules and solids were relaxed in rev-vdW-DF2 too, in cells and meshes of their own, and each method has one cutoff for them and the slab. Atoms count as bonded within 1.22 times the sum of their covalent radii plus 0.1 Å, and hollows of different stacking aren't told apart. Wavenumbers are with the slab held still, so by the reduced mass the stretch of a bond to one of its atoms is too low, by up to about half where that atom is much the lighter.", "search": "The learned potential PET-MAD relaxed 64 starts, which were made by docking it at random sites. It then tried 32 changes to the lowest. Another learned potential relaxed 96 more starts. DFT relaxed 3 of the proposed structures.", "known_errors": ["Against 9 binding energies of H, O and small molecules on Ru, Rh and Ir, derived from measurements, the mean absolute error was 0.33 eV (29% of the mean size) in rev-vdW-DF2, 0.49 (43%) in r²SCAN+rVV10, 0.33 (29%) in optB88-vdW and 0.29 (25%) in RPBE. In rev-vdW-DF2, all of them were too strong. RPBE's error is mostly that of NH₃ and two alkanes, which it binds too weakly or not at all. In rev-vdW-DF2, 7 differences between them of over 0.2 eV (0.61 on average) were 25% off, and 100% had the right sign. So rev-vdW-DF2 missed our pass mark (0.2 eV and 25%, with differences under 50% off and 85% right in sign). Trends between faces are barely tested. No measured case had a halogen, a precursor or a large ligand, or was on Mo or a compound.", "A random 75 early fragments were searched again, about three times as hard and from another seed. In rev-vdW-DF2 that found a state over 0.1 eV lower (3% of a mean formation energy) in 6 of them, by at most 0.8 eV. The larger ones among them had had about 50 to 65 starts on PET-MAD, where later ones have 112."], "first_starts_that_became_something_else_on_PET-MAD": {"cyclo[CCHCHCHCH]*": 3, "CCHCHCHC* + H*": 1, "cyclo[CCH(CHCH)CH]*": 1}, "formation_energy_eV": {"reaction": "5 CH4(g) → CHCHCHCHC* + 8 H2(g)", "rev-vdW-DF2": 3.59, "r²SCAN+rVV10": 3.99, "optB88-vdW": 3.8, "RPBE": 5.55, "range": "1.96 eV, 46% of their mean size (0.40 eV without RPBE)", "signs": "agree"}, "in_rev-vdW-DF2": {"bonded": "C to 3 Ru (×2); C to 1 Ru (×2); H to 1 Ru", "bonds_to_the_slab_Å": {"C1–Ru(s)": [1.97, 2.0, 2.12], "C2–Ru(s)": [2.23], "C6–Ru(s)": [2.22], "C8–Ru(s)": [2.04, 2.15, 2.18], "H9–Ru(s)": [1.91]}, "own_bonds_Å": {"C1–C2": 1.43, "C2–H3": 1.09, "C2–C4": 1.42, "C4–H5": 1.09, "C4–C6": 1.43, "C6–H7": 1.09, "C6–C8": 1.44, "C8–H9": 1.18}, "bader_charge_e": -0.9, "bader_charges_e": {"C1": -0.47, "C2": -0.08, "H3": 0.06, "C4": -0.05, "H5": 0.06, "C6": -0.08, "H7": 0.06, "C8": -0.4, "H9": 0.01}, "work_function_eV": {"clean": 5.3, "with_it": 4.58}, "d_band_centre_of_the_bonded_atoms_when_clean_eV": -1.46, "largest_move_of_a_slab_atom_Å": 0.16, "wavenumbers_cm-1": "140 177 272 299 411 425 476 489 531 586 692 768 802 815 900 947 1080 1162 1172 1227 1336 1387 1409 2208 3039 3050 3064", "poses_and_their_eV_above_it_on_the_structures_mesh": [["C to 3 Ru (×2); C to 1 Ru (×2); H to 1 Ru", 0.0], ["C to 3 Ru; C to 1 Ru (×3); C to 2 Ru", 0.25]], "structure_Å": "C1 0.00 0.00 1.30; C2 -0.97 -0.52 2.21; H3 -0.80 -1.46 2.74; C4 -2.18 0.19 2.45; H5 -2.96 -0.33 3.02; C6 -2.37 1.59 2.23; H7 -3.14 2.08 2.83; C8 -1.43 2.38 1.48; H9 -1.41 3.49 1.88; Ru(s) -1.53 -0.81 0.07; Ru(s) -0.08 1.64 0.15; Ru(s) 1.32 -0.80 0.07; Ru(s) -2.88 1.58 0.07; Ru(s) -1.47 3.98 0.03"}, "run_times": ["a search for a fragment's poses with the learned potential PET-MAD (73 atoms): 201 s on 16 vCPUs (AMD EPYC).", "relaxations with a learned potential, and not DFT (73 atoms): 10 s on one shared H100.", "rev-vdW-DF2 relaxation of a slab, 4 runs (64 to 73 atoms): 29 to 74 s each on 16 vCPUs (AMD EPYC).", "rev-vdW-DF2 single point on a slab, with a search for lower electronic states, 3 runs (64 to 73 atoms): 16 to 310 s each on 16 vCPUs (AMD EPYC).", "r²SCAN+rVV10 single point on a slab, with a search for lower electronic states, 2 runs (64 to 73 atoms): 125 to 130 s each on 16 vCPUs (AMD EPYC).", "optB88-vdW single point on a slab, with a search for lower electronic states, 2 runs (64 to 73 atoms): 32 to 36 s each on 16 vCPUs (AMD EPYC).", "RPBE single point on a slab, with a search for lower electronic states, 2 runs (64 to 73 atoms): 24 to 33 s each on 16 vCPUs (AMD EPYC).", "rev-vdW-DF2 force constants of an adsorbate by finite differences in the DFT code, 2 runs (73 atoms): 347 to 381 s each on 16 vCPUs (AMD EPYC)."]}